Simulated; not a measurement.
{"subject": "A step of wet etching: the Si–N bond of Si(NH₂)₂–NH in the ring Si(NH₂)₂NH(SiH₂NH), attacked in water by water, with 3 further water molecules", "context": "The cluster is a free molecule that stands for one site of silicon nitride, with no lattice to hold it. The etchant is met in rinses and every aqueous bath. Clusters and etchants are crossed systematically, so this needn't be a workable etch, and one step's rate isn't a film's etch rate.", "cluster_smiles": "N[Si:1]1(N)N[SiH2][NH:2]1", "etchant_smiles": "[OH2:3]", "numbered_atoms": "1 is the centre, 2 leaves it, and 3 or an atom like it attacks. Protons on N, O, S and halogens are free to move, so the names are of the starting forms.", "total_charge": 0, "method": {"search": "A learned potential (OrbMol-v2), with a correction for the solvent that we fitted to DFT, searched at random for the complexes, intermediates and saddles, with protons passing directly or by way of the other molecules. It kept only paths on which the named etchant breaks the named bond, though a water may bind the centre too, and which leave the cluster's other bonds whole. So an attack by another of the molecules, on another bond or on a capping group may be faster. Most of that search ran on a quicker network that we taught to copy the potential, which then refined the lowest. All structures are closed shells, so no path by way of radicals, or of the solid's own electrons and holes, was searched.", "structures_and_vibrations": "B3LYP-D4 in PySCF, in a C-PCM continuum of water with SMD's radii (but at least 2 Å for metals), then converged the lowest candidates, followed each saddle downhill to both its ends by relaxations in short steps, and gave the vibrations, by differences of its forces. Its basis is def2-SVP on H to F, and def2-TZVP on heavier atoms without the main groups' f functions, with diffuse functions on N, chalcogens and halogens. Every structure, vibration and energy here is from DFT or beyond. ", "energies": "Final energies are single points by PySCF, in the def2-TZVPD basis with density fitting, in SMD's continuum of water at 25 °C, with SMD18's radii for Br and I and at least 2 Å for each metal. Elements past Kr have def2's scalar-relativistic core potentials, and there is no other relativity, no spin–orbit coupling and no counterpoise correction. The second continuum is C-PCM, with 1.2 times the van der Waals radii (1.32 Å for H, and at least 2.4 Å for metals) and no surface tensions. The values in a vacuum are on the same structures. There most ions with two or more negative charges don't bind their last electrons, which only the basis holds in. CCSD(T) is a composite estimate of its basis limit in a vacuum, with ωB97M-V's solvation energy added: Hartree–Fock in quadruple zeta, MP2's correlation extrapolated from triple and quadruple zeta (both by PySCF), and Psi4's DLPNO-CCSD(T) less its local MP2 in triple zeta, with its normal cut-offs, but for a tight one on pairs and looser ones on triples. The bases are jun-cc-pV(n+d)Z for H, B to F and Al to Cl, cc-pwCVnZ for the d block, and aug-cc-pwCVnZ less its highest diffuse shell for the heavier p block, with core potentials from Cu on. The d block's outer cores and the heavier p block's d shells are correlated, and other cores are frozen. On 14 small reactions of ours, the local approximation was 0.014 eV (0.6% of their mean size) from canonical CCSD(T) on average, and at most 0.04 eV (3%), and bound every complex a little too weakly.", "charges_and_bond_orders": "Charges, Wiberg's bond orders (both in intrinsic atomic orbitals) and frontier levels are ωB97M-V's in SMD. Atoms are numbered by their lines in that point's own structure, and angles are in degrees.", "free_energies": "A free energy adds to each method's energy the zero-point and thermal terms of a rigid rotor and harmonic oscillator, with Grimme's free-rotor entropy for soft modes, at 1 mol/L. Each state is the lowest arrangement that was found for it, with no symmetry number or entropy of conformers, so values are for one bond. Changes of conformer and of hydrogen bonds, the moves of protons away from an intermediate's centre or within the reactants' and products' complexes, and a metal's uptake of water are all taken to be fast.", "barriers_and_rates": "The barrier is the largest rise in free energy along the path, from the separate reactants, their complex, or any intermediate that is reached before that rise's top. B3LYP-D4, with estimated thermal terms, judges which minima off the path are so reached. But where such a minimum seemed deep enough to raise the barrier, and its way in lay within about 30 kJ/mol of that top, ωB97M-V at 25 °C settles it for all methods. Every method's barrier is along the path that is lowest by ωB97M-V, which needn't be its own lowest. Rates are Eyring's, with no tunnelling or recrossing. The continuum is that of pure water at 25 °C at every temperature, which is a rough stand-in for a hot or concentrated bath, and its own entropy is counted in the energy. Bringing molecules together costs a gas's entropy here, so a barrier from the separate reactants probably grows too fast with temperature, by roughly 15 kJ/mol in 100 K, and these rates give no reliable activation energy."}, "known_errors": "These calculations missed their check against measurements, in every method. On 31 measured rates of molecules in water, ωB97M-V's barriers are 13 kJ/mol (17%) off on average, which is over a hundredfold in rate. It orders 49 of 53 clearly different pairs of molecules' rates rightly, but its differences are about as far off as the measured ones are large. Against 19 etch rates of Si, Ge and their compounds, each taken as one site's barrier, it's 27 kJ/mol (30%) off, and orders only 16 of 21 clear pairs rightly, so it doesn't predict selectivities. Its 22 activation energies are 30 kJ/mol (51%) too low on average. No molecule tested an oxidation, fluoride's attack on Si, or any bond of Si or Ge but Si–O, and nothing tested HfO₂, ZrO₂, a low-k film or any III–V compound but AlN. For Si–N bonds, ωB97M-V's barriers are 38 kJ/mol (40%) too low on average against six etch rates of silicon nitride, and they wrongly make it faster than silica in dilute HF. In our own tests, three new searches in place of the one, with an earlier and less thorough way of following them up, moved 102 barriers by 4 kJ/mol (6%) on average, 13 of them by over 10, and by at most 26. Converging and vibrating the structures again in a triple-zeta basis on every atom moved 21 smaller cases' barriers by 1.2 kJ/mol (1.4%) on average, and by at most 4. The forces leave out the grid's response. Adding it, on a finer grid, moved 34 structures' free energies by 0.3 kJ/mol on average (0.4% of a typical barrier), and by at most 3.", "separate_reactants": {"about": "The zero of every level is the cluster alone at 1 mol/L, and the etchant together with its waters at 13.8 mol/L, which is pure water's 55.3 shared among such clusters, each in the continuum.", "cluster": {"centre": "Si2", "centre's_charge": 1.74, "centre's_neighbours": [{"atoms": "Si2–N6", "group": "NH(Si), which leaves", "length_ang": 1.746, "bond_order": 0.72, "charge": -1.22, "hydrogen_bonds_accepted": 0}, {"atoms": "Si2–N1", "group": "NH₂", "length_ang": 1.708, "bond_order": 0.83, "charge": -1.05, "hydrogen_bonds_accepted": 0, "angle_from_the_leaving_atom": 110}, {"atoms": "Si2–N3", "group": "NH₂", "length_ang": 1.708, "bond_order": 0.83, "charge": -1.05, "hydrogen_bonds_accepted": 0, "angle_from_the_leaving_atom": 123}, {"atoms": "Si2–N4", "group": "NH(Si)", "length_ang": 1.746, "bond_order": 0.72, "charge": -1.22, "hydrogen_bonds_accepted": 0, "angle_from_the_leaving_atom": 86}], "highest_filled_eV": -9.117, "lowest_empty_eV": 0.886}, "etchant_with_its_waters": {"molecules": "4 H₂O", "highest_filled_eV": -11.552}}, "mechanism": "associative: the centre takes a new group, and the bond breaks afterwards", "lowest_path_found": [{"point": "the reactants' complex", "molecules": "Si₂H₈N₄ + 4 H₂O", "free_energy_at_25_C_kJ_per_mol": {"ωB97M-V": 17.8, "PBE0-D3(BJ)": 8.8, "r²SCAN-D4": 10.9, "LC-ωPBE-D3(BJ)": 14.4, "CCSD(T)": 19.2, "ωB97M-V in C-PCM": 25.0}, "energy_without_thermal_terms_by_ωB97M-V_kJ_per_mol": -34.2, "centre": "Si2", "centre's_charge": 1.74, "centre's_neighbours": [{"atoms": "Si2–N6", "group": "NH(Si), which leaves", "length_ang": 1.736, "bond_order": 0.76, "charge": -1.2, "hydrogen_bonds_accepted": 0}, {"atoms": "Si2–N1", "group": "NH₂", "length_ang": 1.723, "bond_order": 0.8, "charge": -1.01, "hydrogen_bonds_accepted": 1, "angle_from_the_leaving_atom": 120}, {"atoms": "Si2–N3", "group": "NH₂", "length_ang": 1.725, "bond_order": 0.79, "charge": -1.01, "hydrogen_bonds_accepted": 1, "angle_from_the_leaving_atom": 118}, {"atoms": "Si2–N4", "group": "NH(Si)", "length_ang": 1.748, "bond_order": 0.73, "charge": -1.19, "hydrogen_bonds_accepted": 1, "angle_from_the_leaving_atom": 86}]}, {"point": "saddle 1", "what": "Between the two ends of its descents, Si2–O7 forms and H19 moves from O7 to O8.", "unstable_mode_per_cm": "50i", "that_mode_mostly_changes": ["Si2–O7"], "free_energy_at_25_C_kJ_per_mol": {"ωB97M-V": 73.5, "PBE0-D3(BJ)": 66.5, "r²SCAN-D4": 61.1, "LC-ωPBE-D3(BJ)": 69.7, "CCSD(T)": 83.3, "ωB97M-V in C-PCM": 77.7}, "energy_without_thermal_terms_by_ωB97M-V_kJ_per_mol": 25.8, "centre": "Si2", "centre's_charge": 1.74, "centre's_neighbours": [{"atoms": "Si2–N6", "group": "NH(Si), which leaves", "length_ang": 1.726, "bond_order": 0.78, "charge": -1.2, "hydrogen_bonds_accepted": 0}, {"atoms": "Si2–N1", "group": "NH₂", "length_ang": 1.692, "bond_order": 0.88, "charge": -1.03, "hydrogen_bonds_accepted": 0, "angle_from_the_leaving_atom": 113}, {"atoms": "Si2–N3", "group": "NH₃", "length_ang": 1.838, "bond_order": 0.55, "charge": -0.79, "hydrogen_bonds_accepted": 0, "angle_from_the_leaving_atom": 108}, {"atoms": "Si2–N4", "group": "NH(Si)", "length_ang": 1.717, "bond_order": 0.8, "charge": -1.2, "hydrogen_bonds_accepted": 0, "angle_from_the_leaving_atom": 87}, {"atoms": "Si2–O7", "group": "OH₂", "length_ang": 2.786, "bond_order": 0.08, "charge": -0.83, "hydrogen_bonds_accepted": 0, "angle_from_the_leaving_atom": 167}]}, {"point": "intermediate 1", "what": "an adduct", "molecules": "Si₂H₁₀N₄O + 3 H₂O", "free_energy_at_25_C_kJ_per_mol": {"ωB97M-V": -19.4, "PBE0-D3(BJ)": -25.3, "r²SCAN-D4": -30.4, "LC-ωPBE-D3(BJ)": -23.5, "CCSD(T)": -18.9, "ωB97M-V in C-PCM": -13.6}, "energy_without_thermal_terms_by_ωB97M-V_kJ_per_mol": -82.4, "centre": "Si2", "centre's_charge": 1.71, "centre's_neighbours": [{"atoms": "Si2–N6", "group": "NH(Si), which leaves", "length_ang": 1.879, "bond_order": 0.57, "charge": -1.17, "hydrogen_bonds_accepted": 1}, {"atoms": "Si2–N1", "group": "NH₂", "length_ang": 1.756, "bond_order": 0.73, "charge": -1.0, "hydrogen_bonds_accepted": 1, "angle_from_the_leaving_atom": 96}, {"atoms": "Si2–N3", "group": "NH₃", "length_ang": 2.017, "bond_order": 0.4, "charge": -0.76, "hydrogen_bonds_accepted": 0, "angle_from_the_leaving_atom": 172}, {"atoms": "Si2–N4", "group": "NH(Si)", "length_ang": 1.757, "bond_order": 0.74, "charge": -1.19, "hydrogen_bonds_accepted": 0, "angle_from_the_leaving_atom": 82}, {"atoms": "Si2–O7", "group": "OH", "length_ang": 1.684, "bond_order": 0.7, "charge": -0.93, "hydrogen_bonds_accepted": 0, "angle_from_the_leaving_atom": 99}]}, {"point": "saddle 2", "what": "Between the two ends of its descents, H24 moves from O10 to N6.", "unstable_mode_per_cm": "1006i", "that_mode_mostly_changes": ["O10–H24", "N6–H24"], "free_energy_at_25_C_kJ_per_mol": {"ωB97M-V": -6.2, "PBE0-D3(BJ)": -18.5, "r²SCAN-D4": -26.6, "LC-ωPBE-D3(BJ)": -15.0, "CCSD(T)": -2.7, "ωB97M-V in C-PCM": 1.8}, "energy_without_thermal_terms_by_ωB97M-V_kJ_per_mol": -62.5, "centre": "Si2", "centre's_charge": 1.72, "centre's_neighbours": [{"atoms": "Si2–N6", "group": "NH₂(Si), which leaves", "length_ang": 1.956, "bond_order": 0.48, "charge": -1.06, "hydrogen_bonds_accepted": 0}, {"atoms": "Si2–N1", "group": "NH₂", "length_ang": 1.747, "bond_order": 0.75, "charge": -1.01, "hydrogen_bonds_accepted": 1, "angle_from_the_leaving_atom": 94}, {"atoms": "Si2–N3", "group": "NH₃", "length_ang": 1.977, "bond_order": 0.43, "charge": -0.76, "hydrogen_bonds_accepted": 0, "angle_from_the_leaving_atom": 173}, {"atoms": "Si2–N4", "group": "NH(Si)", "length_ang": 1.752, "bond_order": 0.74, "charge": -1.19, "hydrogen_bonds_accepted": 0, "angle_from_the_leaving_atom": 81}, {"atoms": "Si2–O7", "group": "OH", "length_ang": 1.669, "bond_order": 0.72, "charge": -0.95, "hydrogen_bonds_accepted": 0, "angle_from_the_leaving_atom": 95}], "other_changing_bonds": [{"atoms": "N6–H24", "length_ang": 1.254, "bond_order": 0.47}, {"atoms": "O10–H24", "length_ang": 1.256, "bond_order": 0.39}]}, {"point": "intermediate 2", "what": "an adduct", "molecules": "Si₂H₁₁N₄O⁺ + OH⁻ + 2 H₂O", "free_energy_at_25_C_kJ_per_mol": {"ωB97M-V": -16.3, "PBE0-D3(BJ)": -23.0, "r²SCAN-D4": -32.0, "LC-ωPBE-D3(BJ)": -22.9, "CCSD(T)": -11.6, "ωB97M-V in C-PCM": -8.0}, "energy_without_thermal_terms_by_ωB97M-V_kJ_per_mol": -74.5, "centre": "Si2", "centre's_charge": 1.73, "centre's_neighbours": [{"atoms": "Si2–N6", "group": "NH₂(Si), which leaves", "length_ang": 2.079, "bond_order": 0.38, "charge": -0.97, "hydrogen_bonds_accepted": 0}, {"atoms": "Si2–N1", "group": "NH₃", "length_ang": 1.943, "bond_order": 0.46, "charge": -0.76, "hydrogen_bonds_accepted": 0, "angle_from_the_leaving_atom": 172}, {"atoms": "Si2–N3", "group": "NH₂", "length_ang": 1.716, "bond_order": 0.82, "charge": -1.05, "hydrogen_bonds_accepted": 0, "angle_from_the_leaving_atom": 92}, {"atoms": "Si2–N4", "group": "NH(Si)", "length_ang": 1.751, "bond_order": 0.73, "charge": -1.2, "hydrogen_bonds_accepted": 0, "angle_from_the_leaving_atom": 79}, {"atoms": "Si2–O7", "group": "OH", "length_ang": 1.65, "bond_order": 0.75, "charge": -0.95, "hydrogen_bonds_accepted": 1, "angle_from_the_leaving_atom": 93}]}, {"point": "saddle 3", "what": "Between the two ends of its descents, Si2–N6 breaks and H25 moves from O7 to O10.", "unstable_mode_per_cm": "493i", "that_mode_mostly_changes": ["O10–H25", "O7–H25"], "free_energy_at_25_C_kJ_per_mol": {"ωB97M-V": -18.5, "PBE0-D3(BJ)": -26.9, "r²SCAN-D4": -36.1, "LC-ωPBE-D3(BJ)": -25.7, "CCSD(T)": -12.9, "ωB97M-V in C-PCM": -5.5}, "energy_without_thermal_terms_by_ωB97M-V_kJ_per_mol": -71.5, "note": "By ωB97M-V, with the thermal terms, it lies under a neighbouring minimum, and so is no barrier from that side.", "centre": "Si2", "centre's_charge": 1.73, "centre's_neighbours": [{"atoms": "Si2–N6", "group": "NH₂(Si), which leaves", "length_ang": 2.147, "bond_order": 0.33, "charge": -0.97, "hydrogen_bonds_accepted": 0}, {"atoms": "Si2–N1", "group": "NH₂", "length_ang": 1.746, "bond_order": 0.74, "charge": -1.01, "hydrogen_bonds_accepted": 1, "angle_from_the_leaving_atom": 91}, {"atoms": "Si2–N3", "group": "NH₃", "length_ang": 1.942, "bond_order": 0.46, "charge": -0.76, "hydrogen_bonds_accepted": 0, "angle_from_the_leaving_atom": 171}, {"atoms": "Si2–N4", "group": "NH(Si)", "length_ang": 1.748, "bond_order": 0.73, "charge": -1.2, "hydrogen_bonds_accepted": 0, "angle_from_the_leaving_atom": 78}, {"atoms": "Si2–O7", "group": "OH", "length_ang": 1.619, "bond_order": 0.85, "charge": -1.02, "hydrogen_bonds_accepted": 0, "angle_from_the_leaving_atom": 93}], "other_changing_bonds": [{"atoms": "O7–H25", "length_ang": 1.138, "bond_order": 0.5}, {"atoms": "O10–H25", "length_ang": 1.297, "bond_order": 0.36}]}, {"point": "the products' complex", "molecules": "Si₂H₁₂N₄O₂ + 2 H₂O", "free_energy_at_25_C_kJ_per_mol": {"ωB97M-V": -104.0, "PBE0-D3(BJ)": -99.0, "r²SCAN-D4": -111.0, "LC-ωPBE-D3(BJ)": -103.7, "CCSD(T)": -99.7, "ωB97M-V in C-PCM": -97.9}, "energy_without_thermal_terms_by_ωB97M-V_kJ_per_mol": -173.6, "centre": "Si2", "centre's_charge": 1.76, "centre's_neighbours": [{"atoms": "Si2–N6", "group": "NH₂(Si), which leaves", "length_ang": 3.74, "bond_order": 0, "charge": -1.02, "hydrogen_bonds_accepted": 1}, {"atoms": "Si2–N1", "group": "NH₂", "length_ang": 1.759, "bond_order": 0.72, "charge": -1.01, "hydrogen_bonds_accepted": 1}, {"atoms": "Si2–N3", "group": "NH₃", "length_ang": 2.033, "bond_order": 0.39, "charge": -0.77, "hydrogen_bonds_accepted": 0}, {"atoms": "Si2–N4", "group": "NH(Si)", "length_ang": 1.743, "bond_order": 0.73, "charge": -1.19, "hydrogen_bonds_accepted": 0}, {"atoms": "Si2–O7", "group": "OH", "length_ang": 1.744, "bond_order": 0.59, "charge": -0.93, "hydrogen_bonds_accepted": 0}, {"atoms": "Si2–O9", "group": "OH", "length_ang": 1.694, "bond_order": 0.69, "charge": -0.93, "hydrogen_bonds_accepted": 0}]}], "barrier": {"at_25_C_kJ_per_mol": {"ωB97M-V": 73.5, "PBE0-D3(BJ)": 66.5, "r²SCAN-D4": 61.1, "LC-ωPBE-D3(BJ)": 69.7, "CCSD(T)": 83.3, "ωB97M-V in C-PCM": 77.7}, "range_over_the_methods_kJ_per_mol": 22.2, "that_range_as_percent_of_ωB97M-V's_barrier": 30, "by_ωB97M-V_it_runs": "from the separate reactants to saddle 1", "its_parts_by_ωB97M-V_kJ_per_mol": {"energy_in_a_vacuum": 47.9, "the_continuum": -22.1, "zero_point_energy": 4.2, "thermal_enthalpy": -1.1, "minus_T_times_entropy": 44.6}, "the_same_rise_by_the_structures'_B3LYP-D4_kJ_per_mol": 65.5}, "rates": [{"celsius": 25, "barrier_by_ωB97M-V_kJ_per_mol": 73.5, "log10_of_the_rate_per_second_in_pure_water": {"ωB97M-V": -0.1, "PBE0-D3(BJ)": 1.1, "r²SCAN-D4": 2.1, "LC-ωPBE-D3(BJ)": 0.6, "CCSD(T)": -1.8, "ωB97M-V in C-PCM": -0.8}}, {"celsius": 80, "barrier_by_ωB97M-V_kJ_per_mol": 82.5, "log10_of_the_rate_per_second_in_pure_water": {"ωB97M-V": 0.7, "PBE0-D3(BJ)": 1.7, "r²SCAN-D4": 2.5, "LC-ωPBE-D3(BJ)": 1.2, "CCSD(T)": -0.8, "ωB97M-V in C-PCM": 0.0}}, {"celsius": 160, "barrier_by_ωB97M-V_kJ_per_mol": 95.8, "log10_of_the_rate_per_second_in_pure_water": {"ωB97M-V": 1.4, "PBE0-D3(BJ)": 2.2, "r²SCAN-D4": 2.9, "LC-ωPBE-D3(BJ)": 1.9, "CCSD(T)": 0.2, "ωB97M-V in C-PCM": 0.9}}], "another_path": {"mechanism": "associative: the centre takes a new group, and the bond breaks afterwards", "points": ["the reactants' complex", {"point": "saddle 4", "what": "Between the two ends of its descents, Si2–O8 forms and H19 moves from O7 to N1.", "unstable_mode_per_cm": "651i", "that_mode_mostly_changes": ["O7–H19", "N1–H19"], "free_energy_at_25_C_kJ_per_mol": {"ωB97M-V": 71.1, "PBE0-D3(BJ)": 59.5, "r²SCAN-D4": 53.6, "LC-ωPBE-D3(BJ)": 65.0, "CCSD(T)": 79.5, "ωB97M-V in C-PCM": 77.5}, "energy_without_thermal_terms_by_ωB97M-V_kJ_per_mol": 22.3, "note": "By ωB97M-V, with the thermal terms, it lies under a neighbouring minimum, and so is no barrier from that side.", "centre": "Si2", "centre's_charge": 1.71, "centre's_neighbours": [{"atoms": "Si2–N6", "group": "NH(Si), which leaves", "length_ang": 1.78, "bond_order": 0.68, "charge": -1.22, "hydrogen_bonds_accepted": 0}, {"atoms": "Si2–N1", "group": "NH₃", "length_ang": 1.823, "bond_order": 0.6, "charge": -0.85, "hydrogen_bonds_accepted": 0, "angle_from_the_leaving_atom": 102}, {"atoms": "Si2–N3", "group": "NH₂", "length_ang": 1.728, "bond_order": 0.8, "charge": -1.0, "hydrogen_bonds_accepted": 1, "angle_from_the_leaving_atom": 102}, {"atoms": "Si2–N4", "group": "NH(Si)", "length_ang": 1.737, "bond_order": 0.78, "charge": -1.19, "hydrogen_bonds_accepted": 0, "angle_from_the_leaving_atom": 84}, {"atoms": "Si2–O8", "group": "OH₂", "length_ang": 2.169, "bond_order": 0.26, "charge": -0.73, "hydrogen_bonds_accepted": 0, "angle_from_the_leaving_atom": 169}], "other_changing_bonds": [{"atoms": "N1–H19", "length_ang": 1.205, "bond_order": 0.52}, {"atoms": "O7–H19", "length_ang": 1.327, "bond_order": 0.34}]}, {"point": "intermediate 3", "what": "an adduct", "molecules": "Si₂H₁₁N₄O⁺ + OH⁻ + 2 H₂O", "free_energy_at_25_C_kJ_per_mol": {"ωB97M-V": 73.7, "PBE0-D3(BJ)": 62.0, "r²SCAN-D4": 56.3, "LC-ωPBE-D3(BJ)": 66.2, "CCSD(T)": 81.8, "ωB97M-V in C-PCM": 81.7}, "energy_without_thermal_terms_by_ωB97M-V_kJ_per_mol": 18.4, "centre": "Si2", "centre's_charge": 1.71, "centre's_neighbours": [{"atoms": "Si2–N6", "group": "NH(Si), which leaves", "length_ang": 1.794, "bond_order": 0.66, "charge": -1.22, "hydrogen_bonds_accepted": 0}, {"atoms": "Si2–N1", "group": "NH₃", "length_ang": 1.866, "bond_order": 0.53, "charge": -0.8, "hydrogen_bonds_accepted": 0, "angle_from_the_leaving_atom": 98}, {"atoms": "Si2–N3", "group": "NH₂", "length_ang": 1.726, "bond_order": 0.8, "charge": -1.01, "hydrogen_bonds_accepted": 1, "angle_from_the_leaving_atom": 101}, {"atoms": "Si2–N4", "group": "NH(Si)", "length_ang": 1.739, "bond_order": 0.79, "charge": -1.19, "hydrogen_bonds_accepted": 0, "angle_from_the_leaving_atom": 83}, {"atoms": "Si2–O8", "group": "OH₂", "length_ang": 2.003, "bond_order": 0.34, "charge": -0.72, "hydrogen_bonds_accepted": 0, "angle_from_the_leaving_atom": 171}]}, {"point": "saddle 5", "what": "Between the two ends of its descents, H20 moves from O7 to O10 and H21 moves from O8 to O7.", "unstable_mode_per_cm": "906i", "that_mode_mostly_changes": ["O10–H20", "O7–H20"], "free_energy_at_25_C_kJ_per_mol": {"ωB97M-V": 65.9, "PBE0-D3(BJ)": 55.1, "r²SCAN-D4": 44.5, "LC-ωPBE-D3(BJ)": 58.7, "CCSD(T)": 74.5, "ωB97M-V in C-PCM": 69.9}, "energy_without_thermal_terms_by_ωB97M-V_kJ_per_mol": 18.5, "note": "By ωB97M-V, with the thermal terms, it lies under a neighbouring minimum, and so is no barrier from that side.", "centre": "Si2", "centre's_charge": 1.71, "centre's_neighbours": [{"atoms": "Si2–N6", "group": "NH(Si), which leaves", "length_ang": 1.746, "bond_order": 0.77, "charge": -1.19, "hydrogen_bonds_accepted": 0}, {"atoms": "Si2–N1", "group": "NH₂", "length_ang": 1.711, "bond_order": 0.85, "charge": -1.03, "hydrogen_bonds_accepted": 0, "angle_from_the_leaving_atom": 136}, {"atoms": "Si2–N3", "group": "NH₃", "length_ang": 1.899, "bond_order": 0.49, "charge": -0.78, "hydrogen_bonds_accepted": 0, "angle_from_the_leaving_atom": 113}, {"atoms": "Si2–N4", "group": "NH(Si)", "length_ang": 1.814, "bond_order": 0.63, "charge": -1.22, "hydrogen_bonds_accepted": 0, "angle_from_the_leaving_atom": 83}, {"atoms": "Si2–O8", "group": "OH₂", "length_ang": 1.904, "bond_order": 0.41, "charge": -0.74, "hydrogen_bonds_accepted": 0, "angle_from_the_leaving_atom": 89}], "other_changing_bonds": [{"atoms": "O7–H20", "length_ang": 1.189, "bond_order": 0.45}, {"atoms": "O7–H21", "length_ang": 1.472, "bond_order": 0.23}, {"atoms": "O8–H21", "length_ang": 1.052, "bond_order": 0.61}, {"atoms": "O10–H20", "length_ang": 1.24, "bond_order": 0.41}]}, "intermediate 1", "saddle 2", "intermediate 2", "saddle 3", "the products' complex"], "barrier_at_25_C_kJ_per_mol": {"ωB97M-V": 73.7, "PBE0-D3(BJ)": 62.0, "r²SCAN-D4": 56.3, "LC-ωPBE-D3(BJ)": 66.2, "CCSD(T)": 81.8, "ωB97M-V in C-PCM": 81.7}}, "a_third_path": {"mechanism": "associative: the centre takes a new group, and the bond breaks afterwards", "points": ["the reactants' complex", {"point": "saddle 6", "what": "Between the two ends of its descents, Si2–O10 forms.", "unstable_mode_per_cm": "68i", "that_mode_mostly_changes": ["Si2–O10"], "free_energy_at_25_C_kJ_per_mol": {"ωB97M-V": 43.7, "PBE0-D3(BJ)": 44.9, "r²SCAN-D4": 41.5, "LC-ωPBE-D3(BJ)": 45.2, "CCSD(T)": 48.8, "ωB97M-V in C-PCM": 46.8}, "energy_without_thermal_terms_by_ωB97M-V_kJ_per_mol": -2.0, "centre": "Si2", "centre's_charge": 1.7, "centre's_neighbours": [{"atoms": "Si2–N6", "group": "NH(Si), which leaves", "length_ang": 1.784, "bond_order": 0.68, "charge": -1.22, "hydrogen_bonds_accepted": 0}, {"atoms": "Si2–N1", "group": "NH₂", "length_ang": 1.727, "bond_order": 0.81, "charge": -1.04, "hydrogen_bonds_accepted": 0, "angle_from_the_leaving_atom": 105}, {"atoms": "Si2–N3", "group": "NH₂", "length_ang": 1.76, "bond_order": 0.71, "charge": -0.99, "hydrogen_bonds_accepted": 1, "angle_from_the_leaving_atom": 103}, {"atoms": "Si2–N4", "group": "NH(Si)", "length_ang": 1.752, "bond_order": 0.73, "charge": -1.2, "hydrogen_bonds_accepted": 0, "angle_from_the_leaving_atom": 84}, {"atoms": "Si2–O10", "group": "OH₂", "length_ang": 2.298, "bond_order": 0.2, "charge": -0.76, "hydrogen_bonds_accepted": 0, "angle_from_the_leaving_atom": 167}]}, {"point": "intermediate 4", "what": "an adduct", "molecules": "Si₂H₁₀N₄O + 3 H₂O", "free_energy_at_25_C_kJ_per_mol": {"ωB97M-V": 41.9, "PBE0-D3(BJ)": 39.9, "r²SCAN-D4": 37.0, "LC-ωPBE-D3(BJ)": 40.4, "CCSD(T)": 47.2, "ωB97M-V in C-PCM": 50.8}, "energy_without_thermal_terms_by_ωB97M-V_kJ_per_mol": -8.8, "centre": "Si2", "centre's_charge": 1.7, "centre's_neighbours": [{"atoms": "Si2–N6", "group": "NH(Si), which leaves", "length_ang": 1.812, "bond_order": 0.64, "charge": -1.18, "hydrogen_bonds_accepted": 1}, {"atoms": "Si2–N1", "group": "NH₂", "length_ang": 1.758, "bond_order": 0.72, "charge": -1.0, "hydrogen_bonds_accepted": 1, "angle_from_the_leaving_atom": 102}, {"atoms": "Si2–N3", "group": "NH₂", "length_ang": 1.721, "bond_order": 0.82, "charge": -1.04, "hydrogen_bonds_accepted": 0, "angle_from_the_leaving_atom": 104}, {"atoms": "Si2–N4", "group": "NH(Si)", "length_ang": 1.747, "bond_order": 0.74, "charge": -1.19, "hydrogen_bonds_accepted": 0, "angle_from_the_leaving_atom": 84}, {"atoms": "Si2–O7", "group": "OH₂", "length_ang": 2.265, "bond_order": 0.21, "charge": -0.74, "hydrogen_bonds_accepted": 0, "angle_from_the_leaving_atom": 167}]}, {"point": "saddle 7", "what": "Between the two ends of its descents, H21 moves from O8 to N3.", "unstable_mode_per_cm": "595i", "that_mode_mostly_changes": ["O8–H21", "N3–H21"], "free_energy_at_25_C_kJ_per_mol": {"ωB97M-V": 66.0, "PBE0-D3(BJ)": 57.5, "r²SCAN-D4": 50.0, "LC-ωPBE-D3(BJ)": 59.9, "CCSD(T)": 73.4, "ωB97M-V in C-PCM": 73.8}, "energy_without_thermal_terms_by_ωB97M-V_kJ_per_mol": 25.9, "note": "By ωB97M-V, with the thermal terms, it lies under a neighbouring minimum, and so is no barrier from that side.", "centre": "Si2", "centre's_charge": 1.71, "centre's_neighbours": [{"atoms": "Si2–N6", "group": "NH(Si), which leaves", "length_ang": 1.804, "bond_order": 0.65, "charge": -1.22, "hydrogen_bonds_accepted": 0}, {"atoms": "Si2–N1", "group": "NH₂", "length_ang": 1.716, "bond_order": 0.83, "charge": -1.03, "hydrogen_bonds_accepted": 0, "angle_from_the_leaving_atom": 101}, {"atoms": "Si2–N3", "group": "NH₃", "length_ang": 1.835, "bond_order": 0.57, "charge": -0.85, "hydrogen_bonds_accepted": 0, "angle_from_the_leaving_atom": 98}, {"atoms": "Si2–N4", "group": "NH(Si)", "length_ang": 1.748, "bond_order": 0.75, "charge": -1.2, "hydrogen_bonds_accepted": 0, "angle_from_the_leaving_atom": 83}, {"atoms": "Si2–O10", "group": "OH₂", "length_ang": 2.012, "bond_order": 0.34, "charge": -0.73, "hydrogen_bonds_accepted": 0, "angle_from_the_leaving_atom": 170}], "other_changing_bonds": [{"atoms": "N3–H21", "length_ang": 1.196, "bond_order": 0.53}, {"atoms": "O8–H21", "length_ang": 1.34, "bond_order": 0.33}]}, "intermediate 3", "saddle 5", "intermediate 1", "saddle 2", "intermediate 2", "saddle 3", "the products' complex"], "barrier_at_25_C_kJ_per_mol": {"ωB97M-V": 73.7, "PBE0-D3(BJ)": 62.0, "r²SCAN-D4": 56.3, "LC-ωPBE-D3(BJ)": 66.2, "CCSD(T)": 81.8, "ωB97M-V in C-PCM": 81.7}}, "net_reaction": {"about": "That bond's reaction with the neutral reagent, between separate molecules in the continuum with no explicit water, each at 1 mol/L but for water, which is pure. Against eight measured equilibria, ωB97M-V's net reactions are 28 kJ/mol (109%) too favourable for the four in which HF replaces a borate's OH, and 6 (47%) off on average for the rest.", "smiles": "N[Si]1(N)N[SiH2]N1 + O >> N[SiH2]N[Si](N)(N)O", "free_energy_at_25_C_kJ_per_mol": {"ωB97M-V": -87.9, "PBE0-D3(BJ)": -86.2, "r²SCAN-D4": -93.8, "LC-ωPBE-D3(BJ)": -84.6, "CCSD(T)": -86.2, "ωB97M-V in C-PCM": -89.8}, "energy_without_thermal_terms_by_ωB97M-V_kJ_per_mol": -125.0}, "starts_in_the_search": 8280, "series": ["Si(NH₂)₂ in a ring of NH and SiH₂, in which what changes is the ring's size", "Si(NH₂)₂–NH in the ring Si(NH₂)₂NH(SiH₂NH) with each etchant"], "structures_ang": {"the separate cluster": ["N -1.370 1.472 0.469", "Si -0.009 0.477 0.195", "N 1.315 1.422 0.716", "N 0.130 -1.154 0.803", "Si 0.036 -1.875 -0.768", "N -0.102 -0.263 -1.384", "H -2.292 1.193 0.141", "H -1.432 2.076 1.285", "H 1.346 2.427 0.559", "H 2.249 1.024 0.769", "H 0.429 -1.512 1.703", "H 1.241 -2.639 -1.189", "H -1.138 -2.753 -1.020", "H -0.403 0.104 -2.280"], "the reactants' complex": ["N 1.751 -0.470 -0.322", "Si 0.585 0.424 -1.221", "N 0.917 2.066 -0.809", "N -1.065 -0.072 -0.928", "Si -1.376 -0.354 -2.627", "N 0.292 0.032 -2.887", "O 1.099 0.024 2.442", "O -1.061 -2.706 0.363", "O -0.183 2.437 1.795", "O -0.559 -2.043 3.049", "H 2.717 -0.142 -0.344", "H 1.742 -1.484 -0.432", "H 0.525 2.785 -1.418", "H 1.882 2.313 -0.582", "H -1.703 0.324 -0.241", "H -2.372 0.567 -3.231", "H -1.768 -1.743 -2.971", "H 0.911 -0.081 -3.683", "H 1.356 -0.195 1.511", "H 0.609 0.873 2.347", "H -1.043 -1.828 -0.079", "H -0.909 -2.501 1.313", "H 0.135 2.364 0.857", "H -1.147 2.351 1.739", "H 0.018 -1.251 2.883", "H -1.354 -1.692 3.477"], "saddle 1": ["N -2.427 -1.543 -0.461", "Si -1.422 -0.440 0.336", "N -1.455 1.058 -0.729", "N 0.113 -0.686 1.065", "Si -0.442 -0.229 2.647", "N -1.994 0.002 1.904", "O 0.063 -0.915 -1.972", "O 2.151 0.595 -1.608", "O 3.033 -1.170 0.082", "O 0.898 2.510 -0.459", "H -2.866 -2.288 0.076", "H -2.241 -1.831 -1.419", "H -0.604 1.666 -0.573", "H -1.463 0.819 -1.727", "H 1.038 -0.898 0.696", "H 0.189 0.992 3.211", "H -0.381 -1.286 3.688", "H -2.916 0.214 2.268", "H 0.904 -0.347 -1.894", "H 0.368 -1.829 -1.887", "H 3.596 -0.716 0.725", "H 2.703 0.820 -2.370", "H -2.284 1.635 -0.545", "H 2.766 -0.456 -0.591", "H 1.211 2.539 0.457", "H 1.463 1.782 -0.921"], "intermediate 1": ["N 0.660 -0.451 -1.648", "Si 0.894 -0.224 0.077", "N 2.049 -1.878 0.097", "N 2.193 0.687 0.831", "Si 1.414 2.221 0.818", "N 0.012 1.432 0.177", "O -0.156 -1.130 1.032", "O -1.943 -1.442 -1.976", "O -3.698 0.245 -0.583", "O -2.135 0.849 1.679", "H 1.260 -1.096 -2.162", "H 0.555 0.401 -2.198", "H 2.920 -1.763 -0.429", "H 2.312 -2.125 1.055", "H 3.074 0.365 1.219", "H 2.011 3.260 -0.069", "H 1.248 2.853 2.156", "H -0.476 1.810 -0.635", "H -1.003 -1.127 -1.841", "H 1.571 -2.697 -0.290", "H -3.234 0.488 0.246", "H -1.972 -2.317 -1.561", "H -3.069 -0.347 -1.055", "H -1.326 1.229 1.195", "H -0.908 -0.621 1.384", "H -2.252 1.377 2.482"], "saddle 2": ["N 0.643 -0.446 -1.631", "Si 0.888 -0.267 0.090", "N 2.030 -1.881 0.114", "N 2.151 0.699 0.824", "Si 1.357 2.219 0.869", "N -0.068 1.435 0.200", "O -0.178 -1.104 1.063", "O -1.964 -1.474 -1.971", "O -3.642 0.304 -0.541", "O -2.035 0.782 1.591", "H 1.253 -1.067 -2.161", "H 0.505 0.409 -2.169", "H 2.902 -1.768 -0.412", "H 2.292 -2.128 1.073", "H 3.062 0.403 1.162", "H 1.902 3.285 -0.009", "H 1.147 2.795 2.220", "H -0.446 1.822 -0.668", "H -1.029 -1.155 -1.835", "H 1.554 -2.702 -0.273", "H -3.129 0.517 0.281", "H -1.997 -2.335 -1.529", "H -3.063 -0.318 -1.034", "H -1.060 1.237 0.942", "H -0.930 -0.553 1.397", "H -2.147 1.292 2.405"], "intermediate 2": ["N -0.453 0.662 -2.644", "Si -0.739 0.191 -0.781", "N -1.179 1.800 -0.376", "N -1.939 -1.023 -1.170", "Si -2.430 -1.594 0.362", "N -1.250 -0.494 1.114", "O 0.827 -0.307 -0.635", "O 2.803 1.614 -0.164", "O 3.268 0.294 2.269", "O 1.374 -1.342 1.602", "H -0.159 -0.153 -3.192", "H -1.292 1.037 -3.100", "H -0.971 2.589 -0.983", "H -1.298 2.098 0.587", "H -2.243 -1.301 -2.099", "H -2.149 -3.017 0.660", "H -3.808 -1.264 0.793", "H -1.615 0.191 1.781", "H 1.094 -0.783 0.260", "H 2.085 1.007 -0.451", "H 3.041 1.258 0.722", "H 0.286 1.364 -2.759", "H 2.531 -0.384 2.056", "H 2.968 0.756 3.066", "H 1.642 -2.271 1.553", "H -0.395 -0.929 1.529"], "saddle 3": ["N 0.618 -0.408 -1.595", "Si 0.875 -0.279 0.127", "N 1.933 -1.906 0.182", "N 2.160 0.714 0.774", "Si 1.517 2.297 0.784", "N -0.013 1.675 0.133", "O -0.265 -0.887 1.103", "O -1.937 -1.505 -2.031", "O -3.598 0.212 -0.494", "O -2.124 0.560 1.714", "H 1.249 -1.010 -2.125", "H 0.492 0.457 -2.120", "H 2.808 -1.856 -0.353", "H 2.190 -2.140 1.147", "H 3.068 0.384 1.089", "H 2.130 3.267 -0.152", "H 1.353 2.930 2.112", "H -0.336 2.060 -0.758", "H -1.018 -1.159 -1.856", "H 1.411 -2.712 -0.177", "H -3.097 0.335 0.363", "H -1.949 -2.389 -1.634", "H -3.037 -0.394 -1.023", "H -0.822 1.648 0.776", "H -1.142 -0.237 1.424", "H -2.467 0.341 2.591"], "the products' complex": ["N -0.942 1.636 0.077", "Si -0.414 0.403 1.214", "N 1.352 1.408 1.298", "N 0.490 -0.990 0.682", "Si -0.154 -2.401 -0.057", "N -1.054 -2.069 -1.518", "O -1.893 -0.518 1.131", "O 2.467 0.927 -1.467", "O -0.494 0.750 2.870", "O -0.100 0.495 -2.364", "H -0.535 2.569 0.116", "H -0.429 0.970 -1.553", "H 1.238 2.379 1.600", "H 1.826 1.417 0.382", "H 1.496 -0.894 0.562", "H 1.003 -3.222 -0.506", "H -0.952 -3.212 0.897", "H -2.033 -1.805 -1.395", "H -1.946 1.724 -0.070", "H 1.995 0.974 1.966", "H -1.002 -2.789 -2.240", "H 2.856 1.615 -2.027", "H -1.265 0.345 3.291", "H -0.375 -0.441 -2.182", "H -2.716 -0.014 1.164", "H 1.581 0.742 -1.869"], "saddle 4": ["N -0.172 0.939 -0.954", "Si -0.682 -0.634 -0.186", "N 0.607 -1.297 0.754", "N -2.392 -0.931 -0.107", "Si -2.429 -2.019 -1.456", "N -0.742 -1.733 -1.584", "O 1.976 1.998 -0.131", "O -1.010 0.622 1.553", "O 3.120 -0.427 -0.404", "O 1.082 2.042 2.294", "H -0.070 0.807 -1.965", "H -0.886 1.663 -0.836", "H 0.720 -2.305 0.662", "H 0.729 -1.027 1.728", "H -3.091 -0.620 0.556", "H -3.272 -1.578 -2.603", "H -2.852 -3.412 -1.142", "H -0.016 -2.105 -2.185", "H 0.852 1.446 -0.571", "H 2.119 2.838 -0.588", "H -1.751 1.242 1.468", "H -0.229 1.168 1.883", "H 2.871 0.533 -0.386", "H 2.308 -0.836 -0.022", "H 1.695 1.538 2.850", "H 1.516 2.088 1.372"], "intermediate 3": ["N -0.150 0.882 -1.019", "Si -0.706 -0.650 -0.110", "N 0.618 -1.335 0.760", "N -2.426 -0.903 -0.067", "Si -2.481 -1.989 -1.417", "N -0.788 -1.758 -1.518", "O 2.042 2.112 -0.029", "O -0.934 0.575 1.458", "O 3.104 -0.301 -0.396", "O 1.025 1.988 2.252", "H 0.070 0.647 -1.992", "H -0.902 1.579 -1.061", "H 0.795 -2.322 0.584", "H 0.770 -1.118 1.743", "H -3.123 -0.587 0.597", "H -3.295 -1.519 -2.574", "H -2.963 -3.364 -1.105", "H -0.070 -2.122 -2.133", "H 0.711 1.394 -0.620", "H 2.246 2.987 -0.386", "H -1.702 1.166 1.422", "H -0.139 1.137 1.816", "H 2.842 0.660 -0.324", "H 2.308 -0.749 -0.029", "H 1.630 1.491 2.823", "H 1.517 2.099 1.323"], "saddle 5": ["N -1.240 -2.065 0.018", "Si 0.163 -1.107 0.224", "N 0.469 -0.016 -1.300", "N 1.415 -2.331 -0.252", "Si 2.433 -2.017 1.085", "N 1.285 -0.801 1.525", "O 0.063 2.557 1.102", "O -0.960 0.268 0.912", "O -2.799 1.179 -0.808", "O -0.650 2.616 -1.207", "H -1.173 -3.042 -0.247", "H -2.188 -1.779 0.244", "H 0.135 -0.507 -2.137", "H 1.479 0.098 -1.437", "H 1.361 -3.107 -0.901", "H 3.803 -1.507 0.791", "H 2.616 -3.120 2.072", "H 1.242 -0.120 2.274", "H 1.030 2.513 1.143", "H -0.233 2.687 -0.042", "H -0.484 1.190 1.086", "H -1.749 0.507 0.349", "H -2.091 1.851 -1.053", "H -3.519 1.691 -0.409", "H -0.461 3.421 -1.708", "H 0.051 0.942 -1.321"], "saddle 6": ["N -1.267 -1.506 1.540", "Si -0.475 -0.068 1.004", "N -1.138 0.623 -0.472", "N 1.180 0.345 1.400", "Si 0.764 1.556 2.555", "N -0.876 1.151 2.243", "O -1.416 -2.762 -1.986", "O 0.804 2.181 -1.620", "O 2.224 -0.090 -2.098", "O 0.529 -1.520 -0.467", "H -1.007 -2.419 1.177", "H -1.490 -1.562 2.530", "H -1.398 -0.033 -1.208", "H -1.944 1.225 -0.291", "H 2.053 -0.084 1.121", "H 1.262 1.317 3.942", "H 1.173 2.951 2.218", "H -1.744 1.635 2.440", "H -2.269 -2.412 -1.682", "H -1.382 -2.533 -2.928", "H 0.052 1.649 -1.202", "H 0.425 2.582 -2.416", "H 1.799 0.798 -1.973", "H 3.106 -0.007 -1.704", "H -0.116 -1.975 -1.057", "H 1.152 -1.040 -1.067"], "intermediate 4": ["N -1.520 -0.009 -0.801", "Si -0.372 -0.142 0.524", "N -0.960 0.003 2.135", "N 1.303 0.188 0.151", "Si 1.736 -1.456 -0.117", "N 0.130 -1.879 0.406", "O -0.523 2.118 0.567", "O -0.155 0.730 -3.079", "O 0.303 3.101 -1.808", "O 0.252 -3.159 2.899", "H -2.009 -0.882 -1.003", "H -2.216 0.733 -0.732", "H -1.257 -0.847 2.608", "H -1.503 0.805 2.442", "H 1.827 1.054 0.170", "H 2.055 -1.842 -1.520", "H 2.845 -1.972 0.731", "H -0.437 -2.586 -0.060", "H -0.220 2.523 -0.292", "H -1.403 2.490 0.733", "H 0.645 0.185 -3.135", "H -0.641 0.393 -2.264", "H 0.230 2.276 -2.354", "H 1.248 3.316 -1.793", "H 0.222 -2.667 2.030", "H 0.418 -2.471 3.560"], "saddle 7": ["N -1.414 -1.446 1.263", "Si -0.347 -0.153 0.902", "N -0.970 0.927 -0.444", "N 1.319 0.109 1.364", "Si 0.981 1.192 2.666", "N -0.670 0.965 2.281", "O -1.553 -2.274 -2.222", "O 0.940 2.230 -1.484", "O 2.058 -0.002 -2.106", "O 0.359 -1.317 -0.580", "H -1.394 -2.355 0.812", "H -1.879 -1.471 2.165", "H -1.415 0.416 -1.211", "H -1.663 1.590 -0.087", "H 2.172 -0.294 0.995", "H 1.435 0.734 4.012", "H 1.525 2.573 2.510", "H -1.526 1.388 2.618", "H -2.409 -2.248 -1.764", "H -1.439 -3.204 -2.475", "H -0.093 1.573 -0.940", "H 0.615 2.707 -2.261", "H 1.681 0.933 -1.907", "H 2.961 -0.003 -1.755", "H -0.322 -1.705 -1.192", "H 1.047 -0.866 -1.163"]}, "run_times": ["search by a learned potential (OrbMol-v2) plus a model of solvation (26 atoms): 1,297 s on 32 vCPUs (Intel Xeon).", "convergence of saddles, with the descents to their ends, by B3LYP-D4 in C-PCM water, in PySCF, 8 runs (26 atoms): 505 to 720 s each on 8 vCPUs (AMD EPYC).", "relaxation of the lowest candidates by B3LYP-D4 in C-PCM water, in PySCF, 8 runs (26 atoms): 65 to 422 s each on 8 vCPUs (AMD EPYC, Intel Xeon).", "vibrations by B3LYP-D4 in C-PCM water, in PySCF, 15 runs (14 to 26 atoms): 101 to 1,198 s each on 16 vCPUs (AMD EPYC, Intel Xeon).", "def2-TZVPD single points in PySCF, in four functionals in SMD water, and in ωB97M-V also in C-PCM and a vacuum, 19 runs (3 to 26 atoms): 18 to 928 s each on 4 vCPUs (AMD EPYC, Intel Xeon).", "search by a learned potential (OrbMol-v2) plus a model of solvation, 3 runs (12 to 17 atoms): 133 to 287 s each on 16 vCPUs (AMD EPYC).", "relaxation of the lowest candidates by B3LYP-D4 in C-PCM water, in PySCF, 4 runs (3 to 17 atoms): 17 to 158 s each on 4 vCPUs (AMD EPYC, Intel Xeon).", "vibrations by B3LYP-D4 in C-PCM water, in PySCF, 2 runs (3 to 12 atoms): 7 to 235 s each on 4 vCPUs (AMD EPYC, Intel Xeon).", "search by a learned potential (OrbMol-v2) plus a model of solvation (3 atoms): 10 s on 4 vCPUs (AMD EPYC)."]}